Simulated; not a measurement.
{"formula": "CaPt3Ga4", "space_group": "P4/mmm", "property": "plasma frequency and Fermi velocity", "method": {"name": "r²SCAN", "program": "The DFT code and BoltzTraP2 26.3.1", "known_error": "In our tests on 28 metals, its plasma frequencies missed the measured ones by 13% in the median and were mostly too high, most of all in the magnets Fe and FeSn, at 1.7 and 2.6 times the measured."}, "notes": ["BoltzTraP2 interpolated the bands from 858 irreducible k-points. The sums over the Fermi surface are at 300 K, without spin–orbit coupling. The plasma frequency is Drude's, unscreened. All electrons are taken to have one mean free path λ, which isn't calculated. Correlations that make electrons heavier are left out."], "structure": {"cell": {"a": 4.175, "c": 8.474}, "sites": [["Ca", "1a", 0, 0, 0], ["Pt", "1b", 0, 0, 0.5], ["Pt", "2h", 0.5, 0.5, 0.1575], ["Ga", "4i", 0, 0.5, 0.3235]], "relaxed_in": "r²SCAN", "starting_structure": "a calculated one from the Alexandria database"}, "values": {"plasma_frequency_eV": 5.93, "rms_fermi_velocity_1e5_m_per_s": 7.74, "resistivity_times_mean_free_path_1e-16_ohm_m2": 11.3, "lowest_plasma_frequency_eV": 5.08, "highest_plasma_frequency_eV": 6.32, "resistivity_times_mean_free_path_along_best_axis_1e-16_ohm_m2": 9.95, "resistivity_times_mean_free_path_along_worst_axis_1e-16_ohm_m2": 15.7}, "ground_state": {"method": "r²SCAN", "program": "dft", "energy_above_hull_meV_per_atom": 45, "magnetic_order": "none"}, "notes_on_the_results": {"notes": ["The plasma frequency is 6.32 eV in the ab plane and 5.08 along c, with a root mean square of 5.93. On their own k-mesh, these sums have 0.42 states per eV and atom at the Fermi level.", "The resistivity times λ is 9.95 × 10⁻¹⁶ Ω m² in the ab plane and 15.7 along c, with a harmonic mean of 11.3."]}, "run_times": {"this_property": ["r²SCAN single point with band energies, 2 runs (8 atoms, 294 k-points): 14 s (bands at 60 k-points) and 17 s (bands at 147 k-points) on 4 vCPUs (AMD EPYC).", "r²SCAN single point with band energies, 5 runs (8 atoms, 294 k-points): from 9 s (bands at 320 k-points) to 17 s (bands at 858 k-points) on 16 vCPUs, summing to 57 s.", "BoltzTraP2, band interpolation and Boltzmann transport, 4 runs (8 atoms, 7 bands): from 12 s (60 irreducible k-points) to 17 s (858 irreducible k-points) on 4 vCPUs (AMD EPYC), summing to 56 s.", "Together these used 21 vCPU-minutes."]}}